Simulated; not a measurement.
{"material": "NbGa₃ on 4H-SiC(000-1)", "family": "contacts to silicon carbide", "design": {"semiconductor": "4H-SiC", "face": "(000-1)", "contact": "NbGa3"}, "name": "NbGa₃ on 4H-SiC(000-1)", "semiconductor": "4H-SiC", "semiconductor_face": "(000-1)", "contact": "NbGa3", "contact_structure": "relaxed from COD 8107412", "contact_space_group": "I4/mmm", "spin": "none, so any magnetic order is left out", "terminating_element": null, "segregated_element": null, "method": "Periodic cells of alternating semiconductor and contact, each with two interfaces and its own orientation of the contact, which takes the strain. The learned potential PET-MAD chose each cell's endings and arrangement. Our DFT code then relaxed all but the semiconductor's middle in r²SCAN (PAW, 480 eV). A barrier joins r²SCAN's Fermi level to the bulk's HSE06 band edges through the electrostatic potential in that middle, with spin–orbit coupling in the valence edge. It is the named face's, and the interface energy is the mean of that face's and the opposite one's. The interface energy is against the bulk semiconductor and the strained contact, whose strain energy is the learned potential's, at the chemical potentials given, which are in the middle of any range that is left free, and against the pure element for any added atoms. That with no reservoir has each cell at the potentials that favour it least, of those that the two crystals allow. A relaxation has settled once its forces are under 0.12 eV/Å and the next step promises under 0.03 eV, or once they are under 0.35 eV/Å and two steps have gained under 0.03 eV.", "check_against_measurements": {"summary": "This method failed its comparison with measurements on such contacts. Against 8 published barriers of cleanly laid or reacted contacts on bare 6H-SiC, it was 0.39 eV off (root mean square), and 0.18 eV too high on average. Seven more, on oxygen-covered 3C-SiC, were 0.71 eV too low. Over all 15, the difference between two contacts was 0.51 eV off, which is worse than the 0.41 eV of predicting none, and had the right sign in only 12 of 23 pairs that differ by 0.2 eV or more. Most compounds, and interface energies, are unchecked. The calculated gaps are 0.11 to 0.14 eV under the measured ones in Hara's thesis (Kyoto University). So these values are this method's, and aren't known to be a real contact's.", "properties": {}}, "notes": ["on this polar face the barrier is rough, as the potential's slope in the semiconductor's middle is followed in a straight line to the face", "every interface is clean and at 0 K; the search lets the outer 3 to 4 Å of each crystal mix, which for a reactive metal can take up most or all of the contact, as that may be only 11 Å thick", "the search is short and can miss the lowest arrangement, and the barriers have no image lowering or band bending", "the k-mesh is shifted to leave out the zone's centre, so states at a band's very edge aren't sampled; a negative barrier means that the Fermi level lies in the band, and its size is rough", "VASP supplied the band edges' small steps from the k-mesh to the true extrema, and the spin–orbit shift", "the search could add or remove outer atoms, so the element that meets the contact needn't be the one that usually ends this face"], "electron_barrier_eV": 1.89, "hole_barrier_eV": 1.25, "hse06_band_gap_eV": 3.14, "interface_energy_J_per_m2": 1.54, "interface_energy_with_no_reservoir_J_per_m2": 1.66, "values_are": "means over the cells", "cells_without_a_result": 0, "barrier_standard_error_eV": 0.19, "barrier_standard_error_is": "from the 0.27 eV by which such a contact's cells usually scatter", "chemical_potentials_against_the_elements_eV": {"Si": -0.36, "C": -0.36, "Nb": -0.69, "Ga": -0.23}, "cells": [{"contact_face": "(001)", "contact_strains_percent": [-0.6, -4.4], "area_angstrom2": 41.0, "formula": "C45Ga31Nb9Si45", "electron_barrier_eV": 1.73, "hole_barrier_eV": 1.41, "interface_energy_J_per_m2": 1.38, "rough_electron_barrier_at_the_opposite_face_eV": 1.22, "k_mesh": [6, 4, 1], "largest_force_eV_per_angstrom": 0.115, "relaxation_settled": true, "thickest_mixed_layer_angstrom": 0.0, "contact_atoms": 40, "contact_atoms_over_3.6_angstrom_from_the_semiconductors": 30, "structure_from_the_learned_potential": {"lattice_angstrom": [[4.614, 2.664, 0.0], [-6.152, 5.327, 0.0], [2.006, 0.151, 38.371]], "species": ["Nb", "Nb", "Ga", "Ga", "Ga", "Nb", "Ga", "Ga", "Ga", "Ga", "Ga", "Si", "Si", "Si", "Si", "Si", "C", "C", "C", "C", "C", "Si", "Si", "Si", "Si", "Si", "C", "C", "C", "C", "C", "Si", "Si", "Si", "Si", "Si", "C", "C", "C", "C", "C", "Si", "Si", "Si", "Si", "Si", "C", "C", "C", "C", "C", "Si", "Si", "Si", "Si", "Si", "C", "C", "C", "C", "C", "Si", "Si", "Si", "Si", "Si", "C", "C", "C", "C", "C", "Si", "Si", "Si", "Si", "Si", "C", "C", "C", "C", "C", "Si", "Si", "Si", "Si", "Si", "C", "C", "C", "C", "C", "Si", "Si", "Si", "Si", "Si", "C", "C", "C", "C", "C", "Ga", "Ga", "Ga", "Ga", "Ga", "Nb", "Nb", "Nb", "Ga", "Ga", "Ga", "Ga", "Ga", "Ga", "Ga", "Ga", "Ga", "Ga", "Ga", "Ga", "Nb", "Nb", "Nb", "Ga", "Ga", "Ga", "Ga", "Ga", "Ga"], "cartesian_positions_angstrom": [[-1.938, 6.338, -15.098], [0.379, 1.835, -15.1], [2.711, 3.118, -14.774], [-4.288, 5.087, -14.734], [-0.725, 4.098, -14.565], [-3.054, 2.804, -15.082], [-1.625, 7.997, -12.876], [1.222, 2.743, -12.767], [-2.623, 5.101, -12.799], [0.066, 5.788, -12.801], [-1.579, 2.34, -12.819], [-1.547, 7.992, -10.41], [-3.041, 5.308, -10.392], [1.53, 2.683, -10.373], [-0.0, 5.359, -10.382], [-1.532, 2.646, -10.384], [-4.603, 6.21, -9.81], [-3.062, 3.543, -9.756], [-1.536, 6.229, -9.758], [-0.012, 3.572, -9.77], [3.077, 3.544, -9.755], [-4.609, 6.215, -7.886], [-1.538, 6.221, -7.864], [-3.071, 3.551, -7.862], [-0.003, 3.56, -7.868], [3.077, 3.551, -7.864], [-4.611, 4.444, -7.259], [0.004, 1.778, -7.266], [-3.079, 7.103, -7.255], [-1.537, 4.444, -7.25], [1.539, 4.44, -7.252], [0.002, 1.778, -5.357], [-4.613, 4.444, -5.354], [-3.077, 7.104, -5.353], [1.538, 4.441, -5.351], [-1.537, 4.442, -5.35], [1.538, 0.89, -4.724], [-3.076, 3.554, -4.725], [-1.538, 6.218, -4.725], [3.077, 3.553, -4.727], [0.0, 3.552, -4.725], [1.538, 0.888, -2.832], [-3.076, 3.552, -2.832], [-1.538, 6.215, -2.832], [3.076, 3.552, -2.832], [0.0, 3.552, -2.832], [-3.076, 5.327, -2.209], [-1.538, 2.664, -2.209], [0.0, 5.327, -2.209], [0.0, 0.0, -2.209], [1.538, 2.664, -2.209], [-3.076, 5.327, -0.315], [-1.538, 2.664, -0.315], [0.0, 5.327, -0.315], [0.0, 0.0, -0.315], [1.538, 2.664, -0.315], [1.538, 0.888, 0.315], [-3.076, 3.552, 0.315], [-1.538, 6.215, 0.315], [3.076, 3.552, 0.315], [0.0, 3.552, 0.315], [1.538, 0.888, 2.203], [-3.076, 3.552, 2.203], [-1.538, 6.215, 2.203], [3.076, 3.552, 2.203], [0.0, 3.552, 2.203], [0.0, 1.776, 2.826], [-4.614, 4.44, 2.826], [-3.076, 7.103, 2.826], [1.538, 4.44, 2.826], [-1.538, 4.44, 2.826], [0.001, 1.775, 4.724], [-4.615, 4.439, 4.722], [-3.076, 7.102, 4.722], [1.538, 4.439, 4.722], [-1.538, 4.44, 4.724], [1.538, 0.886, 5.355], [-3.078, 3.552, 5.351], [-1.539, 6.216, 5.355], [3.075, 3.549, 5.351], [0.001, 3.552, 5.356], [-1.539, 6.216, 7.247], [-3.08, 3.551, 7.24], [3.075, 3.546, 7.24], [1.539, 0.884, 7.247], [0.001, 3.551, 7.248], [-3.073, 5.323, 7.872], [0.0, 0.002, 7.872], [-1.543, 2.659, 7.85], [-0.004, 5.331, 7.877], [1.54, 2.656, 7.876], [-3.066, 5.319, 9.774], [-1.552, 2.652, 9.73], [4.612, 2.674, 9.772], [-0.006, 5.341, 9.78], [1.55, 2.646, 9.779], [-3.067, 3.538, 10.373], [-1.549, 6.232, 10.391], [-0.007, 3.544, 10.316], [-4.603, 6.192, 10.395], [3.07, 3.562, 10.371], [-0.175, 3.441, 12.238], [-1.61, 6.573, 12.385], [-3.037, 3.443, 12.386], [-4.346, 5.962, 12.393], [3.021, 3.622, 12.388], [0.008, 6.534, 14.549], [2.605, 2.047, 14.548], [-1.177, 2.858, 14.537], [1.139, 4.191, 14.221], [0.268, 0.768, 14.499], [-2.267, 5.149, 14.453], [0.723, 2.486, 16.704], [-1.812, 6.936, 16.738], [-2.88, 3.356, 16.734], [3.01, 3.805, 16.739], [-4.115, 5.602, 16.741], [-0.557, 4.694, 16.697], [-1.078, 2.918, 18.964], [2.519, 2.034, 18.987], [-0.035, 6.477, 18.978], [-2.337, 5.148, 18.913], [1.226, 4.248, 18.901], [0.207, 0.702, 18.916], [-0.526, 4.716, 21.157], [3.006, 3.803, 21.172], [-4.151, 5.58, 21.117], [-2.832, 3.38, 21.139], [0.697, 2.474, 21.128], [-1.844, 6.914, 21.173]]}, "structure_relaxed_in_r2scan": {"lattice_angstrom": [[4.614, 2.664, 0.0], [-6.152, 5.327, 0.0], [1.951, 0.102, 38.386]], "species": ["Nb", "Nb", "Ga", "Ga", "Ga", "Nb", "Ga", "Ga", "Ga", "Ga", "Ga", "Si", "Si", "Si", "Si", "Si", "C", "C", "C", "C", "C", "Si", "Si", "Si", "Si", "Si", "C", "C", "C", "C", "C", "Si", "Si", "Si", "Si", "Si", "C", "C", "C", "C", "C", "Si", "Si", "Si", "Si", "Si", "C", "C", "C", "C", "C", "Si", "Si", "Si", "Si", "Si", "C", "C", "C", "C", "C", "Si", "Si", "Si", "Si", "Si", "C", "C", "C", "C", "C", "Si", "Si", "Si", "Si", "Si", "C", "C", "C", "C", "C", "Si", "Si", "Si", "Si", "Si", "C", "C", "C", "C", "C", "Si", "Si", "Si", "Si", "Si", "C", "C", "C", "C", "C", "Ga", "Ga", "Ga", "Ga", "Ga", "Nb", "Nb", "Nb", "Ga", "Ga", "Ga", "Ga", "Ga", "Ga", "Ga", "Ga", "Ga", "Ga", "Ga", "Ga", "Nb", "Nb", "Nb", "Ga", "Ga", "Ga", "Ga", "Ga", "Ga"], "cartesian_positions_angstrom": [[-1.979, 6.35, -15.082], [0.43, 1.872, -15.101], [2.752, 3.172, -14.744], [-4.322, 5.086, -14.712], [-0.734, 4.117, -14.652], [-3.062, 2.823, -15.06], [-1.625, 8.009, -12.851], [1.219, 2.684, -12.757], [-2.625, 5.103, -12.795], [0.049, 5.759, -12.801], [-1.57, 2.377, -12.816], [-1.544, 7.992, -10.409], [-3.046, 5.305, -10.391], [1.539, 2.684, -10.373], [-0.004, 5.353, -10.384], [-1.529, 2.65, -10.389], [-4.602, 6.21, -9.798], [-3.066, 3.542, -9.752], [-1.537, 6.225, -9.751], [-0.007, 3.568, -9.764], [3.08, 3.548, -9.748], [-4.606, 6.214, -7.882], [-1.538, 6.218, -7.864], [-3.073, 3.55, -7.864], [-0.003, 3.561, -7.868], [3.076, 3.551, -7.863], [-4.612, 4.442, -7.252], [0.005, 1.778, -7.261], [-3.075, 7.104, -7.247], [-1.539, 4.442, -7.244], [1.539, 4.441, -7.245], [0.003, 1.777, -5.356], [-4.613, 4.443, -5.353], [-3.076, 7.103, -5.351], [1.537, 4.439, -5.349], [-1.539, 4.442, -5.349], [1.538, 0.89, -4.723], [-3.077, 3.552, -4.722], [-1.536, 6.218, -4.723], [3.078, 3.553, -4.725], [-0.002, 3.552, -4.723], [1.538, 0.888, -2.832], [-3.076, 3.552, -2.832], [-1.538, 6.215, -2.832], [3.076, 3.552, -2.832], [0.0, 3.552, -2.832], [-3.076, 5.327, -2.209], [-1.538, 2.664, -2.209], [0.0, 5.327, -2.209], [0.0, 0.0, -2.209], [1.538, 2.664, -2.209], [-3.076, 5.327, -0.315], [-1.538, 2.664, -0.315], [0.0, 5.327, -0.315], [0.0, 0.0, -0.315], [1.538, 2.664, -0.315], [1.538, 0.888, 0.315], [-3.076, 3.552, 0.315], [-1.538, 6.215, 0.315], [3.076, 3.552, 0.315], [0.0, 3.552, 0.315], [1.538, 0.888, 2.203], [-3.076, 3.552, 2.203], [-1.538, 6.215, 2.203], [3.076, 3.552, 2.203], [0.0, 3.552, 2.203], [0.0, 1.776, 2.826], [-4.614, 4.44, 2.826], [-3.076, 7.103, 2.826], [1.538, 4.44, 2.826], [-1.538, 4.44, 2.826], [-0.002, 1.776, 4.723], [-4.615, 4.44, 4.722], [-3.079, 7.099, 4.722], [1.537, 4.438, 4.722], [-1.54, 4.441, 4.724], [1.535, 0.887, 5.355], [-3.079, 3.551, 5.35], [-1.538, 6.217, 5.355], [3.074, 3.547, 5.349], [-0.001, 3.553, 5.353], [-1.541, 6.217, 7.247], [-3.079, 3.551, 7.24], [3.07, 3.547, 7.239], [1.537, 0.885, 7.246], [-0.003, 3.552, 7.244], [-3.074, 5.323, 7.87], [-0.004, 0.006, 7.868], [-1.543, 2.659, 7.85], [-0.004, 5.33, 7.871], [1.533, 2.658, 7.871], [-3.072, 5.32, 9.77], [-1.555, 2.654, 9.736], [4.608, 2.672, 9.768], [-0.002, 5.338, 9.775], [1.545, 2.658, 9.774], [-3.068, 3.542, 10.379], [-1.548, 6.231, 10.379], [-0.013, 3.545, 10.336], [-4.607, 6.201, 10.379], [3.071, 3.563, 10.379], [-0.237, 3.415, 12.265], [-1.489, 6.564, 12.35], [-3.103, 3.395, 12.384], [-4.296, 6.091, 12.35], [2.936, 3.601, 12.385], [-0.071, 6.486, 14.56], [2.516, 2.012, 14.569], [-1.194, 2.859, 14.569], [1.117, 4.186, 14.249], [0.175, 0.719, 14.259], [-2.362, 5.111, 14.249], [0.663, 2.452, 16.704], [-1.88, 6.886, 16.711], [-2.928, 3.34, 16.72], [2.975, 3.774, 16.718], [-4.194, 5.573, 16.712], [-0.618, 4.664, 16.701], [-1.125, 2.895, 18.955], [2.463, 2.007, 18.947], [-0.106, 6.442, 18.948], [-2.413, 5.109, 18.939], [1.182, 4.226, 18.936], [0.156, 0.676, 18.938], [-0.601, 4.686, 21.182], [2.964, 3.772, 21.181], [-4.207, 5.55, 21.159], [-2.901, 3.337, 21.175], [0.654, 2.455, 21.166], [-1.903, 6.887, 21.174]]}}, {"contact_face": "(110)", "contact_strains_percent": [5.8, -0.6], "area_angstrom2": 24.6, "formula": "C27Ga16Nb5Si27", "electron_barrier_eV": 2.05, "hole_barrier_eV": 1.09, "interface_energy_J_per_m2": 1.69, "rough_electron_barrier_at_the_opposite_face_eV": 0.73, "k_mesh": [6, 6, 1], "largest_force_eV_per_angstrom": 0.049, "relaxation_settled": true, "thickest_mixed_layer_angstrom": 0.0, "contact_atoms": 21, "contact_atoms_over_3.6_angstrom_from_the_semiconductors": 14, "structure_from_the_learned_potential": {"lattice_angstrom": [[4.614, 2.664, 0.0], [-4.614, 2.664, 0.0], [0.45, -1.509, 37.214]], "species": ["Ga", "Nb", "Ga", "Ga", "Ga", "Nb", "Si", "Si", "Si", "C", "C", "C", "Si", "Si", "Si", "C", "C", "C", "Si", "Si", "Si", "C", "C", "C", "Si", "Si", "Si", "C", "C", "C", "Si", "Si", "Si", "C", "C", "C", "Si", "Si", "Si", "C", "C", "C", "Si", "Si", "Si", "C", "C", "C", "Si", "Si", "Si", "C", "C", "C", "Si", "Si", "Si", "C", "C", "C", "Ga", "Ga", "Ga", "Ga", "Nb", "Ga", "Ga", "Ga", "Nb", "Ga", "Ga", "Ga", "Nb", "Ga", "Ga"], "cartesian_positions_angstrom": [[-1.49, 0.87, -15.054], [0.811, 4.852, -15.05], [-1.505, 3.54, -13.38], [0.803, 2.221, -13.363], [-3.79, 2.219, -12.475], [-1.515, 0.888, -12.396], [-1.546, 2.688, -10.432], [1.516, 2.663, -10.432], [-4.611, 2.664, -10.271], [-1.556, 0.902, -9.808], [-0.008, 3.534, -9.752], [1.549, 0.908, -9.75], [-1.544, 0.895, -7.885], [-0.001, 3.543, -7.863], [-3.066, 3.563, -7.862], [1.54, 4.442, -7.261], [-1.532, 4.45, -7.254], [-0.004, 1.772, -7.254], [-0.001, 1.776, -5.352], [1.541, 4.441, -5.354], [-1.535, 4.445, -5.352], [1.539, 0.89, -4.727], [-1.536, 0.89, -4.722], [0.002, 3.554, -4.727], [1.538, 0.888, -2.832], [-1.538, 0.888, -2.832], [0.0, 3.552, -2.832], [-1.538, 2.664, -2.209], [0.0, 0.0, -2.209], [1.538, 2.664, -2.209], [-1.538, 2.664, -0.315], [0.0, 0.0, -0.315], [1.538, 2.664, -0.315], [1.538, 0.888, 0.315], [-1.538, 0.888, 0.315], [0.0, 3.552, 0.315], [1.538, 0.888, 2.203], [-1.538, 0.888, 2.203], [0.0, 3.552, 2.203], [0.0, 1.776, 2.826], [1.538, 4.44, 2.826], [-1.538, 4.44, 2.826], [-0.001, 1.777, 4.726], [1.538, 4.439, 4.726], [-1.537, 4.44, 4.726], [1.537, 0.889, 5.349], [-1.538, 0.886, 5.355], [0.002, 3.552, 5.357], [1.537, 0.888, 7.241], [3.074, 3.548, 7.252], [0.002, 3.549, 7.256], [-1.546, 2.663, 7.86], [0.005, 0.002, 7.868], [1.541, 2.655, 7.878], [-1.556, 2.659, 9.76], [-4.603, 2.662, 9.775], [1.541, 2.651, 9.795], [-0.007, 3.542, 10.326], [-1.534, 0.89, 10.357], [-3.077, 3.542, 10.427], [-0.24, 3.398, 12.269], [-1.208, 0.937, 12.321], [1.535, 1.029, 12.536], [1.434, 3.595, 14.188], [-1.038, 4.68, 14.38], [-1.006, 2.051, 15.539], [-3.344, 3.405, 15.48], [-1.022, 4.7, 16.977], [1.267, 3.339, 16.927], [-3.344, 3.346, 18.231], [-1.041, 2.015, 18.234], [1.271, 3.355, 19.554], [-1.043, 4.677, 19.564], [-1.046, 2.015, 20.979], [-3.353, 3.347, 20.979]]}, "structure_relaxed_in_r2scan": {"lattice_angstrom": [[4.614, 2.664, 0.0], [-4.614, 2.664, 0.0], [0.443, -1.541, 37.216]], "species": ["Ga", "Nb", "Ga", "Ga", "Ga", "Nb", "Si", "Si", "Si", "C", "C", "C", "Si", "Si", "Si", "C", "C", "C", "Si", "Si", "Si", "C", "C", "C", "Si", "Si", "Si", "C", "C", "C", "Si", "Si", "Si", "C", "C", "C", "Si", "Si", "Si", "C", "C", "C", "Si", "Si", "Si", "C", "C", "C", "Si", "Si", "Si", "C", "C", "C", "Si", "Si", "Si", "C", "C", "C", "Ga", "Ga", "Ga", "Ga", "Nb", "Ga", "Ga", "Ga", "Nb", "Ga", "Ga", "Ga", "Nb", "Ga", "Ga"], "cartesian_positions_angstrom": [[-1.497, 0.88, -15.03], [0.786, 4.841, -15.034], [-1.452, 3.509, -13.441], [0.849, 2.182, -13.41], [-3.793, 2.22, -12.478], [-1.526, 0.886, -12.36], [-1.55, 2.698, -10.438], [1.505, 2.661, -10.437], [-4.602, 2.658, -10.292], [-1.556, 0.901, -9.808], [-0.015, 3.539, -9.746], [1.542, 0.911, -9.746], [-1.546, 0.895, -7.886], [-0.006, 3.542, -7.863], [-3.069, 3.565, -7.863], [1.537, 4.442, -7.262], [-1.535, 4.451, -7.252], [-0.006, 1.771, -7.252], [-0.004, 1.775, -5.351], [1.538, 4.44, -5.354], [-1.538, 4.446, -5.351], [1.537, 0.89, -4.73], [-1.54, 0.89, -4.725], [-0.001, 3.553, -4.73], [1.538, 0.888, -2.832], [-1.538, 0.888, -2.832], [0.0, 3.552, -2.832], [-1.538, 2.664, -2.209], [0.0, 0.0, -2.209], [1.538, 2.664, -2.209], [-1.538, 2.664, -0.315], [0.0, 0.0, -0.315], [1.538, 2.664, -0.315], [1.538, 0.888, 0.315], [-1.538, 0.888, 0.315], [0.0, 3.552, 0.315], [1.538, 0.888, 2.203], [-1.538, 0.888, 2.203], [0.0, 3.552, 2.203], [0.0, 1.776, 2.826], [1.538, 4.44, 2.826], [-1.538, 4.44, 2.826], [0.002, 1.778, 4.726], [1.54, 4.442, 4.727], [-1.535, 4.442, 4.727], [1.54, 0.892, 5.348], [-1.536, 0.89, 5.353], [0.004, 3.554, 5.355], [1.542, 0.895, 7.241], [3.079, 3.555, 7.25], [0.005, 3.556, 7.254], [-1.542, 2.67, 7.857], [0.01, 0.01, 7.861], [1.545, 2.664, 7.874], [-1.545, 2.668, 9.756], [-4.6, 2.675, 9.764], [1.546, 2.662, 9.791], [-0.001, 3.558, 10.327], [-1.528, 0.9, 10.358], [-3.07, 3.55, 10.422], [-0.253, 3.444, 12.263], [-1.164, 0.904, 12.315], [1.543, 1.098, 12.503], [1.41, 3.585, 14.178], [-1.075, 4.667, 14.397], [-1.023, 2.026, 15.492], [-3.367, 3.383, 15.435], [-1.028, 4.699, 16.985], [1.249, 3.313, 16.898], [-3.365, 3.321, 18.215], [-1.068, 1.991, 18.207], [1.255, 3.34, 19.537], [-1.074, 4.631, 19.584], [-1.063, 1.984, 20.954], [-3.372, 3.312, 20.968]]}}], "notes_on_the_results": {"notes": ["the search could add or remove atoms at the chemical potentials given, as if from a reservoir, and the interface energy includes what that gained; had the two crystals been their only source, with pure elements left over, the same cells would give 1.66 J/m², or less if those elements reacted in turn"]}, "run_times": ["structure search with the learned potential PET-MAD, 2 runs (75 to 130 atoms): 425 to 764 s each on 16 vCPUs (AMD EPYC).", "r²SCAN relaxation in our DFT code, 2 runs (75 to 130 atoms): 98 to 226 s each on 16 vCPUs (AMD EPYC, Intel Xeon).", "r²SCAN single point in our DFT code (130 atoms): 419 s on 16 vCPUs (AMD EPYC).", "r²SCAN single point in our DFT code (75 atoms): 37 s on 16 vCPUs (AMD EPYC)."]}